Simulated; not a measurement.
{"title": "CF₂ inserting into the Si–O back bond of (*O)SiF₃, on α-quartz SiO₂(0001) with 9.7 geminal silanols per nm² (after 1 HF)", "sort": "insertion into a back bond", "process": "chemical etching, by neutral molecules or atoms in a vacuum, with no ions, light or solvent", "equation": "(*O)SiF₃ + CF₂(g) → SiF₃–CF₂–*O", "notation": "A star marks an atom that is bound to the rest of the solid, a dot a dangling bond, and (g) one molecule or atom in the gas.", "surface": "α-quartz SiO₂(0001) with 9.7 geminal silanols per nm². On the reacting Si atom, F and F took the place of OH and OH. The surface had already been through (*O)₂SiF₂ + HF(g) → (*O)SiF₃ + *OH. Each earlier step gave the lowest such product that a search found, whatever its barrier.", "molecules": ["CF₂, difluorocarbene"], "series": [{"series": "An insertion into one of a surface atom's bonds (the etchant: CF₂; the atom's end groups: F₃; the atom's bonds to the solid: 1; the earlier steps: 1 × HF; the kind of bond: one to the solid)", "what_changes": "the surface and its site", "here": "α-quartz SiO₂(0001) with 9.7 geminal silanols per nm²; site 1; (*O)SiF₃; bond to *O (a back bond)"}, {"series": "An insertion into one of a surface atom's bonds (the etchant: CF₂; the surface: α-quartz SiO₂(0001) with 9.7 geminal silanols per nm²; the site: 1; the atom's end groups at first: F₂; the kind of bond: one to the solid; the earlier steps' gas: HF)", "what_changes": "the number of earlier steps on that atom", "here": "1, (*O)SiF₃, bond to *O (a back bond)"}], "method": {"slab": "The slab was cut from the bulk crystal, with five planes of Si. Its lowest layers are held at the bulk's places, and their cut bonds are capped with OH. Its top was annealed with the learned potential PET-MAD-S 1.6, and r²SCAN+rVV10 then chose among several forms. For this record DFT relaxed all but the 56 held atoms of the slab's 147 (Si₃₅H₂₇O₈₂F₃), in a periodic cell of 12.88 by 12.88 Å at 120° (1.44 nm²) that is 25 Å high.", "dft": "Plane-wave PAW DFT, with a cutoff of 570 eV (around which the plane waves fade out), the Γ point alone, Gaussian smearing of 0.01 eV and a dipole correction. Each gas is one molecule in a box, at the same cutoff. Structures were converged on r²SCAN+rVV10's own forces, to 0.03 eV/Å unless a doubt says otherwise, by our optimiser, in which a learned potential only chooses the next point. Each energy is then a single point with a search for lower electronic states, magnetic ones included. The values in HSE06-D3(BJ), rev-vdW-DF2, RPBE and ωB97M-V are such single points on r²SCAN+rVV10's structures, and not those methods' own minima or saddles. RPBE has no dispersion term, so can put a state that dispersion binds, as it does a large adsorbed molecule, far too high.", "search": "Paths were searched with the potential PET-MAD (PET-MAD-S 1.6, learned from r²SCAN without spin), with D3(BJ) added. From 1 choice of reacting atoms it relaxed 176 poses with the bonds half made, tried to climb from 7 of them to saddles, and drove the bonds from 16 other starts, and found 15 paths, repeats included. 3 of the lowest paths were then tried in DFT. The record gives one that runs downhill from the gas if there is one, and otherwise the lowest, preferring those without side reactions. Each saddle has a negative curvature in DFT, and was followed down on both sides. A lower path, or another reaction altogether, may exist. Any barrier between the gas and the path's start wasn't searched for in DFT. Beside those counts, a second search from 21 new starts, with another learned potential, offered DFT one further path. The lowest product was also sought by a second search, from new starts.", "clusters": "A value “on a cluster” is the slab's in ωB97M-V, plus the named method's less ωB97M-V's on CH7F5O2Si3, which is cut from each structure around the reacting atoms, with H on its 6 cut bonds. A gas is its own cluster. Those runs are the DFT code's, all-electron and scalar-relativistic, with the functionals in x2c-TZVPPall with added diffuse functions, and with no counterpoise correction. CCSD(T) is on restricted Hartree–Fock orbitals, with a frozen core and frozen natural orbitals, in x2c-TZVPPall, and MP2 adds the step to x2c-QZVPPall with diffuse functions, without extrapolating. Whatever the cluster leaves out, such as most of a molecule's binding by dispersion, stays the hybrid's. As a test of the cut, the change from r²SCAN+rVV10 to ωB97M-V in the barrier differs by 0.02 eV between cluster and slab, or 2% of that value.", "zero_point_terms": "They are harmonic, from the vibrations of 10 atoms at and around the reacting bonds, with all the others held.", "warnings": "The optimiser's points go through the program's interface for dynamics, which can warn of a trajectory's energy whenever the search jumps to an unrelated structure. A real change of electronic state at a given structure shows against its single point, and is then listed as a doubt."}, "known_errors": ["Where 17 saddles from the same search were set against experiments, mostly for small molecules on silicon and metals, r²SCAN+rVV10's energy from the gas was off by 0.38 eV on average (70% of their mean size), and too low in 16. Against seven measured activation energies of eliminations from silanes, halodisilanes and germanes in the gas, r²SCAN+rVV10 with zero-point terms was off by 0.18 eV on average (8%), and missed our mark on the changes between like reactions (0.28 eV off, or about 100% of their mean size). On those molecules ωB97M-V (7%) and CCSD(T) (5%) met our marks.", "In a random 44 steps with a whole barrier, a harder search from another seed moved that by a mean 0.04 eV (3%), and lowered no highest saddle by over 0.05 eV, but in two it found only a barrier 0.3 or 0.5 eV (5 or 48%) higher. Of eight with a partial or stray path, it lowered one by 1.05 eV (75% of those barriers' mean). Of 11 with no barrier, it gave a saddle in one. ", "Energies are electronic ones, extrapolated to no smearing, with no zero-point, thermal or entropy terms and no spin–orbit coupling. They hold for this slab and coverage, and the slab's size wasn't varied for this case.", "A surface that earlier steps prepared may not be in its lowest form. "], "doubts": ["Some of these results are doubtful; see the notes after them."], "reacting_bonds": {"mechanism_searched": "The bond parts, and CF₂ bridges its two atoms.", "site_and_mechanism": "directly", "bonds_to_form": ["Si85–C148", "O78–C148"], "bonds_to_break": ["Si85–O78"]}, "outcome": "One saddle was found on the path.", "values": [{"quantity": "barrier", "definition": "The energy of the saddle less that of the adsorbed complex. The path itself starts 0.45 eV above the latter, and no barrier between those two was calculated.", "eV": {"r²SCAN+rVV10": 1.26, "CCSD(T) on a cluster": 1.76, "HSE06-D3(BJ)": 1.47, "rev-vdW-DF2": 1.44, "RPBE": 2.07, "ωB97M-V": 1.61}, "agreement": "The slab's 4 methods with dispersion span 0.35 eV, or 28% of r²SCAN+rVV10's value.", "zero_point_term_to_add_eV": {"r²SCAN+rVV10": 0.06}}, {"quantity": "saddle's energy from the gas", "definition": "The energy of the saddle less that of the reactants apart. It's negative where the saddle lies below the gas's level.", "eV": {"r²SCAN+rVV10": 0.84, "CCSD(T) on a cluster": 1.4, "HSE06-D3(BJ)": 1.11, "rev-vdW-DF2": 1.09, "RPBE": 2.04, "ωB97M-V": 1.26}, "agreement": "The slab's 4 methods with dispersion agree on the sign, and span 0.42 eV, or 50% of r²SCAN+rVV10's value. RPBE, without dispersion, has the same sign as r²SCAN+rVV10.", "zero_point_term_to_add_eV": {"r²SCAN+rVV10": 0.1}}, {"quantity": "reverse barrier", "definition": "The energy of the saddle less that of the path's end.", "eV": {"r²SCAN+rVV10": 1.57, "CCSD(T) on a cluster": 1.78, "HSE06-D3(BJ)": 1.69, "rev-vdW-DF2": 1.68, "RPBE": 1.88, "ωB97M-V": 1.72}, "agreement": "The slab's 4 methods with dispersion span 0.15 eV, or 10% of r²SCAN+rVV10's value.", "zero_point_term_to_add_eV": {"r²SCAN+rVV10": -0.02}}, {"quantity": "adsorption energy", "definition": "The energy of the adsorbed complex less that of the reactants apart. It's negative where the gas binds, before it reacts. Only places near the reacting sites were searched.", "eV": {"r²SCAN+rVV10": -0.42, "CCSD(T) on a cluster": -0.35, "HSE06-D3(BJ)": -0.36, "rev-vdW-DF2": -0.35, "RPBE": -0.03, "ωB97M-V": -0.35}, "agreement": "The slab's 4 methods with dispersion agree on the sign, and span 0.07 eV, or 17% of r²SCAN+rVV10's value.", "zero_point_term_to_add_eV": {"r²SCAN+rVV10": 0.04}}, {"quantity": "reaction energy", "definition": "The energy of the path's end less that of the reactants apart. It's negative where the step releases energy. The product is the minimum in which this path ends, and may not be the lowest.", "eV": {"r²SCAN+rVV10": -0.72, "CCSD(T) on a cluster": -0.38, "HSE06-D3(BJ)": -0.58, "rev-vdW-DF2": -0.59, "RPBE": 0.16, "ωB97M-V": -0.46}, "agreement": "The slab's 4 methods with dispersion agree on the sign, and span 0.26 eV, or 36% of r²SCAN+rVV10's value. RPBE, without dispersion, has the opposite sign to r²SCAN+rVV10.", "zero_point_term_to_add_eV": {"r²SCAN+rVV10": 0.12}}], "rate_constants": {"about": "log₁₀ of rates in s⁻¹ over one saddle at one site, by harmonic transition-state theory. Each takes its method's energies, and r²SCAN+rVV10's quantum vibrations of the atoms that the zero-point terms cover, with those under 50 cm⁻¹ raised to that. The spread is that of the methods with dispersion. It isn't the whole error, since tunnelling, other paths, anharmonic motion and the other atoms' entropy are left out. None is given where a barrier is too low for the theory, or from a molecule that the method binds by under 3kT. They haven't been checked against measurements, and aren't rates of growth or etching.", "tables": [{"of": "From the gas over the saddle. It's for a free site and an ideal gas at 1 Torr, and holds while adsorbed molecules mostly desorb again. None is given where they would mostly fill the site.", "rates": [{"celsius": 25, "log10_per_second": {"r²SCAN+rVV10": -16.5, "CCSD(T) on a cluster": -26.0, "HSE06-D3(BJ)": -21.1, "rev-vdW-DF2": -20.6, "RPBE": -36.7, "ωB97M-V": -23.5}, "spread_in_decades": 9.5}, {"celsius": 250, "log10_per_second": {"r²SCAN+rVV10": -9.8, "CCSD(T) on a cluster": -15.2, "HSE06-D3(BJ)": -12.4, "rev-vdW-DF2": -12.1, "RPBE": -21.3, "ωB97M-V": -13.8}, "spread_in_decades": 5.4}, {"celsius": 600, "log10_per_second": {"r²SCAN+rVV10": -6.0, "CCSD(T) on a cluster": -9.3, "HSE06-D3(BJ)": -7.6, "rev-vdW-DF2": -7.4, "RPBE": -12.9, "ωB97M-V": -8.4}, "spread_in_decades": 3.3}]}, {"of": "From the adsorbed complex over the saddle. The molecule can desorb instead, so this doesn't rank gases by how readily they react.", "rates": [{"celsius": 25, "log10_per_second": {"r²SCAN+rVV10": -12.1, "CCSD(T) on a cluster": -20.5, "HSE06-D3(BJ)": -15.7, "rev-vdW-DF2": -15.2, "RPBE": null, "ωB97M-V": -18.0}, "spread_in_decades": 8.4}, {"celsius": 250, "log10_per_second": {"r²SCAN+rVV10": -2.9, "CCSD(T) on a cluster": -7.7, "HSE06-D3(BJ)": -5.0, "rev-vdW-DF2": -4.7, "RPBE": null, "ωB97M-V": -6.3}, "spread_in_decades": 4.8}, {"celsius": 600, "log10_per_second": {"r²SCAN+rVV10": 1.9, "CCSD(T) on a cluster": -0.9, "HSE06-D3(BJ)": 0.7, "rev-vdW-DF2": 0.9, "RPBE": null, "ωB97M-V": -0.1}, "spread_in_decades": 2.8}]}, {"of": "Backwards from the path's end over the saddle.", "rates": [{"celsius": 25, "log10_per_second": {"r²SCAN+rVV10": -14.3, "CCSD(T) on a cluster": -17.9, "HSE06-D3(BJ)": -16.4, "rev-vdW-DF2": -16.2, "RPBE": -19.7, "ωB97M-V": -16.9}, "spread_in_decades": 3.6}, {"celsius": 250, "log10_per_second": {"r²SCAN+rVV10": -3.1, "CCSD(T) on a cluster": -5.1, "HSE06-D3(BJ)": -4.3, "rev-vdW-DF2": -4.1, "RPBE": -6.1, "ωB97M-V": -4.5}, "spread_in_decades": 2.0}, {"celsius": 600, "log10_per_second": {"r²SCAN+rVV10": 2.9, "CCSD(T) on a cluster": 1.7, "HSE06-D3(BJ)": 2.2, "rev-vdW-DF2": 2.3, "RPBE": 1.1, "ωB97M-V": 2.1}, "spread_in_decades": 1.2}]}]}, "notes": ["A separate search over sites and conformers found no product of this equation alone that lies more than 0.05 eV below this path's."], "states": {"about": "All of these are r²SCAN+rVV10's, unless a key names another method. An atom's number is its place in the cell, and a bonded neighbour is any atom within about 1.3 times the sum of the covalent radii, which at a saddle can be a mere contact. Energies count from the surface before the step, with any arriving gas far away. An imaginary wavenumber is from DFT's curvature along a direction that the optimiser's model gave, so its size is a lower limit. Stiff vibrations are the harmonic ones above 1300 cm⁻¹, of the atoms around the reacting bonds alone. A slab's gap and edges are those of the whole thin slab at its k-points, surface states and underside included, so they aren't the material's own. Where a molecule has no bound empty level, its LUMO is a state of its box. The dipole is the whole cell's, and is positive where its positive end is on top.", "in_order": [{"state": "the surface before the step", "is": "a minimum", "lengths_Å": {"Si85–O78": 1.58}, "bonded_neighbours_Å": {"O78": "Si85 1.58, Si66 1.62", "Si85": "F145 1.56, F146 1.58, F144 1.59, O78 1.58"}, "bader_charges_e": {"O78": -1.68, "Si85": 3.39}, "gap_eV": {"r²SCAN+rVV10": 6.28, "HSE06-D3(BJ)": 7.47}, "band_edges_from_the_vacuum_eV": {"r²SCAN+rVV10": {"highest_filled": -8.2, "lowest_empty": -1.92}, "HSE06-D3(BJ)": {"highest_filled": -9.13, "lowest_empty": -1.66}}, "dipole_e_Å": -0.07, "angles_deg": {"Si85–O78–Si66": 162}}, {"state": "the arriving gas", "is": "a molecule of CF₂", "bonded_neighbours_Å": {"C148": "F150 1.30, F149 1.30"}, "bader_charges_e": {"C148": 1.37}, "homo_lumo_gap_eV": {"r²SCAN+rVV10": 4.26, "HSE06-D3(BJ)": 5.7}}, {"state": "the adsorbed complex", "is": "a minimum off the path, the lowest that was found with the gas whole, which may lie at another site", "energy_eV": -0.42, "lengths_Å": {"C148–H138": 1.98, "C148–F146": 2.9}, "bonded_neighbours_Å": {"H138": "O132 0.98", "F146": "Si85 1.57", "C148": "F150 1.29, F149 1.29"}, "bader_charges_e": {"H138": 0.63, "F146": -0.86, "C148": 1.4, "sum over the atoms from the gas": 0.05}, "gap_eV": {"r²SCAN+rVV10": 4.11, "HSE06-D3(BJ)": 5.64}, "dipole_e_Å": 0.13}, {"state": "the path's start", "is": "a minimum", "energy_eV": 0.03, "lengths_Å": {"Si85–C148": 2.07, "O78–C148": 2.81, "Si85–O78": 1.66}, "other_bonds_since_the_reactants": "O77–Si85 formed"}, {"state": "the saddle", "is": "a saddle", "energy_eV": 0.84, "lengths_Å": {"Si85–C148": 1.89, "O78–C148": 1.96, "Si85–O78": 1.83}, "angles_deg": {"O78–Si85–C148": 64, "Si85–O78–C148": 60}, "imaginary_wavenumber_per_cm": 109, "stiff_vibrations_per_cm": [1379], "bonded_neighbours_Å": {"O78": "Si66 1.63, Si85 1.83", "Si85": "F145 1.61, F146 1.62, F144 1.65, O78 1.83, O77 1.97, C148 1.89", "C148": "F149 1.28, F150 1.29, Si85 1.89"}, "bader_charges_e": {"O78": -1.48, "Si85": 3.37, "C148": 1.18, "sum over the atoms from the gas": -0.18}, "gap_eV": {"r²SCAN+rVV10": 4.86, "HSE06-D3(BJ)": 6.22}, "dipole_e_Å": -0.09, "other_bonds_since_the_reactants": "O77–Si85 formed"}, {"state": "the path's end", "is": "a minimum", "energy_eV": -0.72, "lengths_Å": {"Si85–C148": 1.91, "O78–C148": 1.33, "Si85–O78": 2.7}, "stiff_vibrations_per_cm": [1322], "bonded_neighbours_Å": {"O78": "C148 1.33, Si66 1.66", "Si85": "F145 1.56, F146 1.56, F144 1.58, C148 1.91", "C148": "O78 1.33, F150 1.39, F149 1.40, Si85 1.91"}, "bader_charges_e": {"O78": -1.44, "Si85": 3.29, "C148": 1.17, "sum over the atoms from the gas": -0.16}, "gap_eV": {"r²SCAN+rVV10": 6.41, "HSE06-D3(BJ)": 7.6}, "dipole_e_Å": 0.06}]}, "structures": {"about": "Positions in Å of the reacting groups and the atoms that hold them, with the vacuum along +z. The minima and saddles are r²SCAN+rVV10's. The slab is periodic in its plane, so two bonded atoms may be printed a cell apart.", "the path's start": "Si66 4.05 0.82 12.52; O77 1.06 -0.87 13.48; O78 3.52 -0.19 13.62; Si85 2.61 -1.06 14.72; F144 3.84 -1.19 15.82; F145 2.81 -2.54 14.05; F146 1.49 -1.63 15.83; C148 1.92 0.55 15.82; F149 0.70 0.90 15.94; F150 2.57 0.90 16.87", "the saddle": "Si66 4.10 0.75 12.57; O77 1.07 -1.00 13.48; O78 3.54 -0.31 13.68; Si85 2.53 -1.42 14.73; F144 3.81 -1.68 15.74; F145 2.72 -2.75 13.85; F146 1.42 -1.98 15.77; C148 2.48 0.42 15.15; F149 1.67 1.25 14.60; F150 3.32 1.04 15.91", "the path's end": "Si66 4.16 0.94 12.52; O77 1.24 -0.76 12.95; O78 3.83 -0.15 13.72; Si85 2.91 -1.98 15.48; F144 4.13 -2.55 16.31; F145 2.74 -2.77 14.15; F146 1.64 -2.03 16.38; C148 3.31 -0.20 14.94; F149 2.10 0.50 15.04; F150 4.13 0.46 15.84"}, "notes_on_the_results": {"doubts": ["The path's start lies 0.45 eV above the adsorbed complex. No path up to it was converged, so a higher saddle may lie there."]}, "run_times": ["r²SCAN+rVV10 relaxation, with the learned potential PET-MAD choosing the steps, 14 runs (145 to 150 atoms): 31 to 104 s each on 16 vCPUs (AMD EPYC).", "r²SCAN+rVV10 single point, with a search for lower electronic states, 17 runs (145 to 150 atoms): 40 to 83 s each on 16 vCPUs (AMD EPYC).", "search for the lowest product with the learned potential PET-MAD and D3(BJ), 2 runs (147 to 150 atoms): 391 to 1,020 s each on 16 vCPUs (AMD EPYC).", "r²SCAN+rVV10 relaxation of a molecule in the DFT code, with the learned potential PET-MAD choosing the steps, 2 runs (2 to 3 atoms): 11 to 23 s each on 8 vCPUs (AMD EPYC).", "r²SCAN+rVV10 single point of a molecule in the DFT code, with a search for lower electronic states, 2 runs (2 to 3 atoms): 17 to 26 s each on 8 vCPUs (AMD EPYC).", "relaxations with the learned potential PET-MAD and D3(BJ) (147 atoms): 568 s on 8 vCPUs (Intel Xeon).", "search for the step's paths with the learned potential PET-MAD and D3(BJ) (150 atoms): 8,741 s on 16 vCPUs (AMD EPYC).", "starts for a second search with the learned potential PET-MAD and D3(BJ) (150 atoms): 659 s on 8 vCPUs (AMD EPYC).", "searches for saddles and their ends with a learned potential, and not DFT (150 atoms): 69 s on one shared H100.", "single points on a second search's paths with the learned potential PET-MAD and D3(BJ) (150 atoms): 92 s on 4 vCPUs (AMD EPYC).", "r²SCAN+rVV10 search for saddles and their ends in the DFT code, with the learned potential PET-MAD choosing the steps (150 atoms): 519 s on 16 vCPUs (AMD EPYC).", "first guesses at the step's saddles with the learned potential PET-MAD and D3(BJ) (150 atoms): 638 s on 16 vCPUs (AMD EPYC).", "relaxations with a learned potential, and not DFT (150 atoms): 108 s on one shared H100.", "checks of the proposed structures with the learned potential PET-MAD and D3(BJ) (150 atoms): 25 s on 8 vCPUs (AMD EPYC).", "rev-vdW-DF2 single point of a molecule in the DFT code, with a search for lower electronic states (3 atoms): 15 s on 8 vCPUs (AMD EPYC).", "RPBE single point of a molecule in the DFT code, with a search for lower electronic states (3 atoms): 8 s on 8 vCPUs (AMD EPYC).", "HSE06-D3(BJ) single point of a molecule in the DFT code, with a search for lower electronic states (3 atoms): 16 s on 8 vCPUs (AMD EPYC).", "ωB97M-V single point of a molecule in the DFT code, with a search for lower electronic states (3 atoms): 32 s on 8 vCPUs (AMD EPYC).", "rev-vdW-DF2 single point, with a search for lower electronic states (147 atoms): 35 s on 16 vCPUs (AMD EPYC).", "RPBE single point, with a search for lower electronic states (147 atoms): 37 s on 16 vCPUs (AMD EPYC).", "HSE06-D3(BJ) single point, with a search for lower electronic states (147 atoms): 20 s on one H200.", "ωB97M-V single point, with a search for lower electronic states (147 atoms): 25 s on one H200.", "rev-vdW-DF2 single points on 3 structures in the DFT code, with a search for lower electronic states (150 atoms): 119 s on 16 vCPUs (AMD EPYC).", "RPBE single points on 3 structures in the DFT code, with a search for lower electronic states (150 atoms): 94 s on 16 vCPUs (AMD EPYC).", "HSE06-D3(BJ) single points on 3 structures in the DFT code, with a search for lower electronic states (150 atoms): 44 s on one H200.", "ωB97M-V single points on 3 structures in the DFT code, with a search for lower electronic states (150 atoms): 86 s on one H200.", "r²SCAN+rVV10 force constants by finite differences in the DFT code, 4 runs (147 to 150 atoms): 578 to 893 s each on 16 vCPUs (AMD EPYC 9755, Intel Xeon 6975P-C).", "r²SCAN+rVV10 force constants by finite differences in the DFT code (3 atoms): 42 s on 8 vCPUs (AMD EPYC).", "single points of a molecule or a capped cluster in HSE06-D3(BJ), ωB97M-V, r²SCAN+rVV10, in a triple-zeta basis, in the DFT code, 5 runs (3 to 18 atoms): 3 to 27 s each on 8 vCPUs (AMD EPYC, Intel Xeon).", "CCSD(T) of a molecule or a capped cluster in a triple-zeta basis, with MP2 in a quadruple-zeta one, in the DFT code (15 atoms): 39 s on 16 vCPUs (AMD EPYC).", "CCSD(T) of a molecule or a capped cluster in a triple-zeta basis, with MP2 in a quadruple-zeta one, in the DFT code (3 atoms): 6 s on 8 vCPUs (AMD EPYC).", "CCSD(T) of a molecule or a capped cluster in a triple-zeta basis, with MP2 in a quadruple-zeta one, in the DFT code, 3 runs (18 atoms): 38 to 45 s each on 32 vCPUs (AMD EPYC)."]}